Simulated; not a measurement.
{"formula": "Cr2Os3Ir3", "space_group": "Pm", "property": "electric field gradients and quadrupole couplings", "method": {"name": "r²SCAN", "program": "dft", "known_error": "These runs use the DFT code's usual PAW data, as the ground state did."}, "notes": ["The gradients are for atoms at rest. Vzz is the tensor's principal value of largest size. A coupling is the size of eQVzz/h, for the isotope's tabulated quadrupole moment Q (Stone, IAEA, INDC(NDS)-0833, 2021). A site's number counts its element's sites in the structure's order.", "Spin–orbit coupling is left out, which can move the gradients at and beside Os and Ir. In our tests it moved some heavy elements' by next to nothing, and Bi's in Bi₂Se₃ by over half.", "The gradients are those of the magnetic state, whose order, uneven filling of the orbitals or slight distortion can give a site a gradient or an asymmetry that the structure's symmetry forbids. Where it makes a site's atoms differ, the largest is given. An NQR line leaves out the hyperfine field of that order, which would split it.", "The remaining notes are on the crystal's structure and ground state.", "r²SCAN puts the magnetic metals Cr, Fe and Co too low in energy beside many of their compounds, so one that has been made can seem unstable, most of all where that element is among its competing phases.", "r²SCAN can give a metal moments that are too large, or that the real one lacks, and can choose the wrong order."], "caution": "Some of these results are doubtful; see the notes after them.", "structure": {"cell": {"a": 5.394, "b": 4.27, "c": 5.415, "beta": 119.81}, "sites": [["Cr", "1a", 0, 0, 0], ["Cr", "1b", 0.3317, 0.5, 0.675], ["Os", "1a", 0.0038, 0, 0.5129], ["Os", "1a", 0.49, 0, 0.9966], ["Os", "1b", 0.8362, 0.5, 0.6768], ["Ir", "1a", 0.4949, 0, 0.5063], ["Ir", "1b", 0.3254, 0.5, 0.1648], ["Ir", "1b", 0.8305, 0.5, 0.1647]], "relaxed_in": "r²SCAN", "starting_structure": "a calculated one from the Open Quantum Materials Database"}, "values": {"sites": {"Cr1": {"Vzz_1e21_V_per_m2": 1.26, "asymmetry": 0.65, "isotope": "53Cr", "quadrupole_coupling_size_MHz": 4.57, "highest_NQR_line_MHz": 2.44}, "Cr2": {"Vzz_1e21_V_per_m2": -2.3, "asymmetry": 0.66, "isotope": "53Cr", "quadrupole_coupling_size_MHz": 8.36, "highest_NQR_line_MHz": 4.48}, "Os1": {"Vzz_1e21_V_per_m2": -4.93, "asymmetry": 0.18, "isotope": "189Os", "quadrupole_coupling_size_MHz": 102, "highest_NQR_line_MHz": 51.5}, "Os2": {"Vzz_1e21_V_per_m2": 3.89, "asymmetry": 0.85, "isotope": "189Os", "quadrupole_coupling_size_MHz": 80.9, "highest_NQR_line_MHz": 45.0}, "Os3": {"Vzz_1e21_V_per_m2": -7.31, "asymmetry": 0.46, "isotope": "189Os", "quadrupole_coupling_size_MHz": 152, "highest_NQR_line_MHz": 78.7}, "Ir1": {"Vzz_1e21_V_per_m2": 4.04, "asymmetry": 0.13, "Vzz_axis": "towards a neighbouring Cr", "isotope": "191Ir", "quadrupole_coupling_size_MHz": 79.7, "highest_NQR_line_MHz": 39.9}, "Ir2": {"Vzz_1e21_V_per_m2": -5.0, "asymmetry": 0.7, "Vzz_axis": "along b", "isotope": "191Ir", "quadrupole_coupling_size_MHz": 98.7, "highest_NQR_line_MHz": 53.2}, "Ir3": {"Vzz_1e21_V_per_m2": -6.53, "asymmetry": 0.84, "Vzz_axis": "along b", "isotope": "191Ir", "quadrupole_coupling_size_MHz": 129, "highest_NQR_line_MHz": 71.6}}}, "ground_state": {"method": "r²SCAN", "program": "dft", "energy_above_hull_meV_per_atom": 54, "magnetic_order": "antiferromagnetic", "kind_of_order_is_decided_in_this_method": false}, "notes_on_the_results": {"notes": ["At Ir1, a coarser mesh of k-points changes the gradient by 6%.", "By Löwdin's projections in the DFT code, Ir1's d orbitals hold 7.85 electrons, and dxy + dx²−y² − (dxz + dyz)/2 − dz² is −0.03, with z along the axis of Vzz; Ir2's d orbitals hold 7.83 electrons, and dxy + dx²−y² − (dxz + dyz)/2 − dz² is +0.03, with z along the axis of Vzz; Ir3's d orbitals hold 7.84 electrons, and dxy + dx²−y² − (dxz + dyz)/2 − dz² is +0.01, with z along the axis of Vzz. These counts move charge from anions to cations, so they compare only between sites with like neighbours, and to about 0.03 electron. A positive imbalance makes Vzz more positive, but uneven p orbitals, which aren't counted, often outweigh it.", "The gradient at Ir1, Ir2 and Ir3 is less sure than the known error says.", "At Cr1, Cr2, Os1, Os2 and Os3, a coarser mesh of k-points may change the gradient by up to a quarter, or by 0.04 × 10²¹ V/m² where it is small.", "We haven't compared a gradient at Os1, Os2 and Os3 with measurement, so the known error doesn't cover it.", "Where the asymmetry is near 1, Vzz's sign and axis say little.", "The remaining notes are on the crystal's structure and ground state.", "The magnetic order is undecided, since the lowest states are too close to rank with confidence."]}, "run_times": {"this_property": ["r²SCAN single point with electric field gradients (16 atoms, 960 k-points, spin-polarised): 5.1 min on 60 vCPUs (Intel Xeon).", "r²SCAN single point with electric field gradients on a coarser k-mesh as a check (16 atoms, 432 k-points, spin-polarised): 3.2 min on 16 vCPUs (Intel Xeon).", "r²SCAN single point (16 atoms, 450 k-points, spin-polarised): 5.9 min on 16 vCPUs (Intel Xeon).", "Together these used 7.5 vCPU-hours."]}}